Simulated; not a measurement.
{"formula": "Sr2HfZrO6", "space_group": "Fm-3m", "property": "Seebeck coefficient against doping and temperature", "of": {"carriers": "holes"}, "method": {"name": "Boltzmann equation at a constant relaxation time, on r²SCAN's bands with spin–orbit coupling", "program": "The DFT code and BoltzTraP2 26.3.1", "known_error": "In our only tests with gaps over 1 eV in r²SCAN, on three oxides and TiCoSb, whose gaps reach 2.2 eV, it fell short of all 14 measured coefficients, typically by a third."}, "notes": ["BoltzTraP2 interpolated the bands from 77 k-points that symmetry leaves distinct, and misses further points near the edges by about 1 meV.", "Each mass is that of one parabolic band with as many holes and the same conductivity or Seebeck coefficient.", "While one sign of carrier conducts, the coefficient depends on how the relaxation time changes with energy, and not on its length. The second set of values has scattering in proportion to the density of states, which in doped crystals missed measurements by more, nearly always falling short, and sometimes had the wrong sign.", "Doping only moves the Fermi level in the static crystal's bands, which is crude at 10²¹ per cm³. Phonon drag and polarons are left out, and whether the crystal can be so doped or so heated isn't calculated.", "The remaining notes are on the crystal's structure and ground state.", "The gap in r²SCAN is typically 20 to 30% too narrow, by our tests."], "caution": "Some of these results are doubtful; see the notes after them.", "structure": {"cell": {"a": 8.265}, "sites": [["Sr", "8c", 0.25, 0.25, 0.25], ["Hf", "4a", 0, 0, 0], ["Zr", "4b", 0.5, 0.5, 0.5], ["O", "24e", 0.2491, 0, 0]], "relaxed_in": "r²SCAN", "starting_structure": "a calculated one from the Materials Project"}, "values": {"net_doping_per_cm3": [1e+18, 1e+19, 1e+20, 1e+21], "seebeck_coefficient_microvolt_per_K": {"300 K": [730, 532, 336, 155], "600 K": [813, 615, 417, 223], "900 K": [855, 657, 458, 262]}, "seebeck_coefficient_with_scattering_by_density_of_states_microvolt_per_K": {"300 K": [661, 463, 273, 124], "600 K": [777, 578, 382, 198], "900 K": [825, 627, 429, 235]}, "conductivity_over_relaxation_time_1e18_per_ohm_m_s": {"300 K": [0.014, 0.14, 1.4, 14], "600 K": [0.014, 0.14, 1.4, 14], "900 K": [0.013, 0.13, 1.3, 13]}, "fermi_level_below_the_valence_band_top_eV": {"300 K": [-0.15, -0.09, -0.03, 0.05], "600 K": [-0.35, -0.24, -0.12, 0.02], "900 K": [-0.58, -0.4, -0.22, -0.03]}, "conductivity_mass_in_electron_masses": {"300 K": [2.0, 2.0, 2.0, 2.1], "600 K": [2.1, 2.1, 2.1, 2.1], "900 K": [2.1, 2.1, 2.1, 2.1]}, "seebeck_mass_in_electron_masses": {"300 K": [6.2, 6.3, 6.3, 6.4], "600 K": [5.9, 6.0, 5.9, 5.8], "900 K": [5.5, 5.5, 5.5, 5.4]}, "highest_power_factor_over_relaxation_time_1e10_W_per_m_K2_s": {"300 K": 33, "600 K": 68, "900 K": 92}, "doping_at_that_power_factor_per_cm3": {"300 K": 1e+21, "600 K": 1e+21, "900 K": 1e+21}, "seebeck_coefficient_at_that_power_factor_microvolt_per_K": {"300 K": 155, "600 K": 223, "900 K": 262}, "gap_of_these_bands_eV": 4.06}, "ground_state": {"method": "r²SCAN", "program": "dft", "energy_above_hull_meV_per_atom": 45, "magnetic_order": "none"}, "notes_on_the_results": {"notes": ["The bands have a gap of 4.06 eV, against a gap of 4.11 eV without spin–orbit coupling.", "Within 0.3 eV of their top, the valence bands have maxima at Γ (one valley, shared by 2 bands), at Γ (one valley, 0.02 eV lower) and at Γ (one valley, shared by 2 bands, 0.20 eV lower).", "The highest power factor is sought among the dopings of 10¹⁷ to 10²¹ per cm³ that give the coefficient the carriers' own sign, and leave the Fermi level within 0.5 eV of the gap. At 300, 600 and 900 K it is still rising at one of those limits.", "The remaining notes are on the crystal's structure and ground state.", "Another structure of this formula, one from our own calculations in space group P2_1/c, lies 45 meV per atom below the crystal."]}, "run_times": {"this_property": ["r²SCAN+SOC single point with band energies, 2 runs (10 atoms, 4×4×4 k-mesh): 15 s (bands at 18 k-points) and 18 s (bands at 20 k-points) on 4 vCPUs (Intel Xeon).", "r²SCAN+SOC single point with band energies (10 atoms, 4×4×4 k-mesh, bands at 63 k-points): 12 s on 16 vCPUs (Intel Xeon).", "BoltzTraP2, band interpolation and Boltzmann transport (10 atoms, 12 bands, 77 irreducible k-points): 6 s on 4 vCPUs (AMD EPYC).", "BoltzTraP2, band interpolation and search for valleys (10 atoms, 12 bands, 77 irreducible k-points): 3 s on 4 vCPUs (AMD EPYC).", "Together these used 6.0 vCPU-minutes."]}}